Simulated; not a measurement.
{"formula": "Fe5RhPt4", "space_group": "Pmmm", "property": "relaxed structure and formation energy", "method": {"name": "r²SCAN", "program": "our DFT code", "known_error": "On magnetic metals in our tests, it missed measured formation enthalpies by 0.08 eV per atom and volumes by 2% on average. Its competing phases and elements may have used any of our builds. Put on one zero, their energies agreed within 0.13 meV per atom in nine of ten, but about one magnetic run in fifty ended in another state."}, "notes": ["A learned potential took the relaxation's first steps, and DFT finished it. No distortion of lower symmetry was looked for, except any that an order of spins or orbitals brings, so the crystal may be unstable against one.", "The values with spin–orbit coupling rest on a further run, with no atom moved and the spins started along c. All the others leave it out. In our tests on six compounds, our DFT code and VASP differed by 0.01 eV per atom on average in the coupling's effect on the formation energy.", "The hull is built from a list of measured and predicted phases of these elements, in the same method. Most of those were relaxed by a learned potential and then loosely by DFT, which in a few left the potential's cell as it was.", "In our tests the cohesive energies of 22 transition metals missed by 0.4 eV per atom on average, and a compound carries its elements' errors in proportion.", "The states at the Fermi level are averaged over about 0.1 eV.", "A label such as Fe1 counts that element's sites, in the structure's order.", "The formation energy is relative to ferromagnetic bcc Fe, fcc Rh and fcc Pt.", "Our list of phases has no other structure of this formula, so none was compared.", "r²SCAN puts the magnetic metals Cr, Fe and Co too low in energy beside many of their compounds, so one that has been made can seem unstable, most of all where that element is among its competing phases. In our tests, the formation energies of CoSb, Co₂P, Zr₂Co, HfCo₂, FeGe, FeSi and Cr₃Si lay about 0.1 to 0.2 eV per atom above measured ones, but those of Pt's alloys with Cr or Fe (CrPt₃, FePt, FePt₃ and Fe₃Pt) lay about as far below.", "r²SCAN can give a metal moments that are too large, or that the real one lacks, and can choose the wrong order."], "caution": "Some of these results are doubtful; see the notes after them.", "values": {"formation_energy_eV_per_atom": -0.296, "energy_above_hull_meV_per_atom": 24, "cohesive_energy_eV_per_atom": 5.45, "band_gap_eV": 0.0, "states_at_fermi_level_per_eV_per_atom": 0.43, "unenhanced_sommerfeld_coefficient_mJ_per_K2_per_mol_of_atoms": 1.0, "density_g_per_cm3": 14.02, "volume_Å3_per_atom": 13.77, "magnetic_order": "antiferromagnetic", "kind_of_order_is_decided_in_this_method": false, "net_moment_μB_per_formula_unit": 0.0, "formation_energy_with_spin_orbit_eV_per_atom": -0.286, "band_gap_with_spin_orbit_eV": 0.0, "states_at_fermi_level_with_spin_orbit_per_eV_per_atom": 0.43, "dimensions_of_bonding": 3, "is_polar": false, "nearest_neighbours_Å": {"Fe–Rh": 2.62, "Fe–Pt": 2.65}, "neighbours": {"Fe1": "8 Pt at 2.66 Å and 4 Fe (2 at 2.78 and 2 at 2.81 Å) [cuboctahedron]", "Fe2": "8 Pt (4 at 2.65 and 4 at 2.66 Å) and 4 Fe (2 at 2.78 and 2 at 2.81 Å) [cuboctahedron]", "Fe3": "4 Rh at 2.62 Å, 4 Fe (1 at 2.66, 2 at 2.78 and 1 at 2.81 Å) and 4 Pt at 2.67 Å [cuboctahedron]", "Rh": "8 Fe at 2.62 Å, 2 Pt at 2.76 Å and 2 Rh at 2.78 Å [cuboctahedron]", "Pt1": "8 Fe at 2.66 Å and 4 Pt (2 at 2.78 and 2 at 2.80 Å) [cuboctahedron]", "Pt2": "8 Fe (4 at 2.65 and 4 at 2.67 Å), 1 Rh at 2.76 Å and 3 Pt (2 at 2.78 and 1 at 2.80 Å) [cuboctahedron]"}, "lowest_mixture_of_other_formulas": [{"formula": "FePt", "space_group": "P4/mmm", "share_of_atoms": 0.8, "formation_energy_eV_per_atom": -0.341, "structure_is_from": "the Materials Project"}, {"formula": "FeRh", "space_group": "Pm-3m", "share_of_atoms": 0.2, "formation_energy_eV_per_atom": -0.235, "structure_is_from": "the Materials Project"}], "energy_above_that_mixture_meV_per_atom": 24}, "structure": {"cell": {"a": 2.779, "b": 3.562, "c": 13.913}, "sites": [["Fe", "1a", 0, 0, 0], ["Fe", "2q", 0, 0, 0.202], ["Fe", "2q", 0, 0, 0.4043], ["Rh", "1h", 0.5, 0.5, 0.5], ["Pt", "2t", 0.5, 0.5, 0.1005], ["Pt", "2t", 0.5, 0.5, 0.3017]], "relaxed_in": "r²SCAN", "before_relaxation": {"source": "a calculated one from the Alexandria database", "space_group": "Pmmm", "cell": {"a": 2.731, "b": 3.689, "c": 13.723}, "sites": [["Fe", "1a", 0, 0, 0], ["Fe", "2q", 0, 0, 0.2028], ["Fe", "2q", 0, 0, 0.4061], ["Rh", "1h", 0.5, 0.5, 0.5], ["Pt", "2t", 0.5, 0.5, 0.101], ["Pt", "2t", 0.5, 0.5, 0.303]]}}, "notes_on_the_results": {"notes": ["The magnetic order is undecided, since the lowest states are too close to rank with confidence.", "Against the structure on which the magnetic orders were first compared, the lowest one's relaxation strains the crystal by up to 2.4%."]}, "run_times": {"relaxation_and_ground_state": ["The learned potential PET-OMat, first guess at the structure, which DFT may not use (10 atoms): 10 s on 4 vCPUs (AMD EPYC).", "Our DFT code, r²SCAN single point, 8 runs (10 atoms): from 15 s (60 k-points, spin-polarised) to 37 s (320 k-points, spin-polarised, light settings) on 4 vCPUs (AMD EPYC), summing to 3.4 min.", "Our DFT code, r²SCAN single point, 30 runs (spin-polarised): from 11 s (10 atoms, 432 k-points, light settings) to 58 s (40 atoms, 80 k-points, light settings) on 16 vCPUs (AMD EPYC), summing to 12 min.", "Our DFT code, r²SCAN relaxation, 8 runs (spin-polarised): from 20 s (10 atoms, 280 k-points, 5 steps) to 61 s (20 atoms, 320 k-points, 4 steps) on 16 vCPUs (AMD EPYC), summing to 4.9 min.", "Our DFT code, r²SCAN single point, 5 runs (20 atoms, 160 k-points, spin-polarised, light settings): 23 to 40 s each on 16 vCPUs (AMD EPYC), summing to 2.4 min.", "Our DFT code, r²SCAN relaxation, with its SCF unconverged (20 atoms, 140 k-points, spin-polarised): 3.5 min on 16 vCPUs (AMD EPYC).", "Our DFT code, r²SCAN relaxation (20 atoms, 140 k-points, spin-polarised, 10 steps): 77 min on 16 vCPUs (AMD EPYC).", "Our DFT code, r²SCAN single point with band energies (20 atoms, 320 k-points, bands at 143 k-points, spin-polarised): 75 s on 16 vCPUs (AMD EPYC).", "Our DFT code, r²SCAN single point with density of states (20 atoms, 96 k-points, 768-point k-mesh for the density of states, spin-polarised): 44 s on 16 vCPUs (AMD EPYC).", "Our DFT code, r²SCAN+SOC single point with density of states (20 atoms, 96 k-points, 768-point k-mesh for the density of states): 2.4 min on 16 vCPUs (AMD EPYC).", "Together these used 28 vCPU-hours."]}}